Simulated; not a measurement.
{"formula": "ZnPtO3", "space_group": "R-3", "property": "spin–orbit splittings at the band edges", "method": {"name": "r²SCAN with spin–orbit coupling", "program": "dft", "known_error": "In our tests on 11 semiconductors with no atom heavier than tellurium, r²SCAN's split-off energies were typically 5% under the measured ones (in Carrier and Wei, arXiv:cond-mat/0403409), while its gaps are usually too narrow, and its spin splittings have had only one test against measurement (Sakano et al., arXiv:1205.3005)."}, "notes": ["The bands, and so the gap, were made self-consistent with spin–orbit coupling, with no atom moved.", "The crystal has an inversion, which with time reversal keeps every level twofold, so no band's spins are split.", "Coordinates of k are in the reciprocal axes of the conventional cell.", "The remaining notes are on the crystal's structure and ground state.", "The gap of an oxide of Zn, Cd, In or tetravalent Sn in r²SCAN is often half the real one."], "structure": {"cell": {"a": 5.228, "c": 13.752}, "sites": [["Zn", "6c", 0, 0, 0.1297], ["Pt", "6c", 0, 0, 0.3409], ["O", "18f", 0.0128, 0.3125, 0.2524]], "relaxed_in": "r²SCAN", "starting_structure": "a calculated one from the Alexandria database"}, "values": {"r²SCAN_gap_without_the_coupling_eV": 2.03, "r²SCAN_gap_with_the_coupling_eV": 2.01, "valence_top_at": "near k = (0.33, 0.07, 1.12)", "conduction_bottom_at": "near k = (0.15, 0.39, 0.97)", "valence_spin_splitting_meV": 0, "valence_spin_splitting_coefficient_α_eV_Å": 0, "conduction_spin_splitting_meV": 0, "conduction_spin_splitting_coefficient_α_eV_Å": 0}, "ground_state": {"method": "r²SCAN", "program": "dft", "energy_above_hull_meV_per_atom": 40, "magnetic_order": "none"}, "notes_on_the_results": {"notes": ["Without the coupling, neither edge is a threefold level that lies clear of the other bands, so no split-off energy is given."]}, "run_times": {"this_property": ["r²SCAN+SOC single point with band energies (10 atoms, 98 k-points, with a search for the band edges over many further k-points): 8 s on 16 vCPUs (AMD EPYC)."]}}